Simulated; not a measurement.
{"formula": "BaMg2In2", "space_group": "I4/mmm", "property": "electric field gradients and quadrupole couplings", "method": {"name": "r²SCAN", "program": "dft", "known_error": "In our tests on 74 crystals, 83 quadrupole couplings of various elements lay typically 10% from the measured ones, and within 25% four times in five, though small ones can be far off."}, "notes": ["The gradients are for atoms at rest. Vzz is the tensor's principal value of largest size. A coupling is the size of eQVzz/h, for the isotope's tabulated quadrupole moment Q (Stone, IAEA, INDC(NDS)-0833, 2021).", "Spin–orbit coupling is left out, which can move the gradients at and beside In. In our tests it moved some heavy elements' by next to nothing, and Bi's in Bi₂Se₃ by over half."], "caution": "Some of these results are doubtful; see the notes after them.", "structure": {"cell": {"a": 4.907, "c": 12.418}, "sites": [["Ba", "2a", 0, 0, 0], ["Mg", "4d", 0, 0.5, 0.25], ["In", "4e", 0, 0, 0.384]], "relaxed_in": "r²SCAN", "starting_structure": "a calculated one from the Materials Project"}, "values": {"sites": {"Ba": {"Vzz_1e21_V_per_m2": 5.52, "asymmetry": 0.0, "isotope": "137Ba", "quadrupole_coupling_size_MHz": 31.5, "highest_NQR_line_MHz": 15.7}, "Mg": {"Vzz_1e21_V_per_m2": -0.31, "asymmetry": 0.0, "isotope": "25Mg", "quadrupole_coupling_size_MHz": 1.51, "highest_NQR_line_MHz": 0.452}, "In": {"Vzz_1e21_V_per_m2": 2.27, "asymmetry": 0.0, "Vzz_axis": "along c (towards a neighbouring In)", "isotope": "115In", "quadrupole_coupling_size_MHz": 42.5, "highest_NQR_line_MHz": 7.08}}}, "ground_state": {"method": "r²SCAN", "program": "dft", "energy_above_hull_meV_per_atom": 0, "magnetic_order": "none"}, "notes_on_the_results": {"notes": ["At In, a coarser mesh of k-points changes the gradient by 13%.", "By Löwdin's projections, In's p orbital along the axis of Vzz holds 0.91 electrons, and the two across it 1.01 each on average. These counts move charge from anions to cations, so they compare only between sites with like neighbours, and to about 0.03 electron. In our tests an imbalance of under 0.2 electron followed the gradient poorly.", "At Ba and Mg, a coarser mesh of k-points may change the gradient by up to a quarter, or by 0.04 × 10²¹ V/m² where it is small."]}, "run_times": {"this_property": ["r²SCAN single point with electric field gradients (5 atoms, 3,087 k-points): 8 s on 16 vCPUs (AMD EPYC).", "r²SCAN single point with electric field gradients (5 atoms, 1,600 k-points): 18 s on 4 vCPUs (Intel Xeon).", "r²SCAN single point (5 atoms, 576 k-points): 14 s on 4 vCPUs (Intel Xeon).", "Together these used 4.3 vCPU-minutes."]}}